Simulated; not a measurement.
{"formula": "EuCd2Sb2", "space_group": "P-3m1", "property": "magnetic moments under pressure", "method": {"name": "r²SCAN+rVV10, from cells of slightly less and more volume with the shape and atoms relaxed, at 0 K", "program": "dft", "known_error": "In our tests of r²SCAN on three strongly magnetic metals, the net moment's fall with pressure was within 12% of the measured one in two of them, but three times too small in YFe₂, and in 29 crystals whose d ln m/d ln V was 1 or more, another meta-GGA found no magnetic order in half, and typically differed by a factor of two in the rest."}, "notes": ["The values leave out spin–orbit coupling.", "The remaining notes are on the crystal's structure and ground state.", "r²SCAN can make the volume of a compound of divalent Eu 5% too small."], "caution": "The crystal's structure or ground state is in some doubt; see the notes after the results.", "structure": {"cell": {"a": 4.712, "c": 7.613}, "sites": [["Eu", "1a", 0, 0, 0], ["Cd", "2d", "1/3", "2/3", 0.3659], ["Sb", "2d", "1/3", "2/3", 0.756]], "relaxed_in": "r²SCAN+rVV10", "starting_structure": "a calculated one from the Materials Project"}, "values": {"log_moment_slope_with_log_volume": 0.0, "hydrostatic_bulk_modulus_GPa": 45.6}, "ground_state": {"method": "r²SCAN+rVV10", "program": "dft", "energy_above_hull_meV_per_atom": 0, "magnetic_order": "ferromagnetic", "kind_of_order_is_decided_in_this_method": false}, "notes_on_the_results": {"notes": ["With 2% less and more volume (steps of 0.02 in ln V), and the shape and atoms relaxed, in the same magnetic order, the pressure changes by +0.95 and −0.87 GPa, which is a bulk modulus of 45.6 GPa. Each 1% of volume changes a by 0.28% and c by 0.43%.", "The integral of the spin density's size, which is 1.44 μB per atom, changes by −0.01% when squeezed and by +0.01% when stretched, so d ln m/d ln V is 0.00. The net moment changes by +0.002 and −0.002 μB per formula unit.", "The remaining notes are on the crystal's structure and ground state.", "The magnetic order is undecided, since the lowest states are too close to rank with confidence.", "r²SCAN puts europium's filled 4f states too high, which often closes a gap, and then makes its magnetic order unreliable. In that functional the crystal's electrons nearly fill whole bands, so the real one may well be a semiconductor.", "Spin–orbit coupling takes the ground state's density of states at the Fermi level from 0.07 to 0.10 per eV per atom.", "r²SCAN+rVV10 can choose the wrong magnetic order in a metal."]}, "run_times": {"this_property": ["r²SCAN+rVV10 relaxation in a fixed cell, 5 runs (5 atoms, 756 k-points, spin-polarised): from 14 s (1 step) to 29 s (4 steps) on 16 vCPUs (AMD EPYC), summing to 1.7 min."]}}